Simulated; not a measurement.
{"formula": "SrLaGe4", "space_group": "I-4m2", "property": "plasma frequency and Fermi velocity", "method": {"name": "r²SCAN", "program": "The DFT code and BoltzTraP2 26.3.1", "known_error": "In our tests on 28 metals, its plasma frequencies missed the measured ones by 13% in the median and were mostly too high, most of all in the magnets Fe and FeSn, at 1.7 and 2.6 times the measured."}, "notes": ["BoltzTraP2 interpolated the bands from 153 irreducible k-points. The sums over the Fermi surface are at 300 K, without spin–orbit coupling. The plasma frequency is Drude's, unscreened. All electrons are taken to have one mean free path λ, which isn't calculated. Correlations that make electrons heavier are left out."], "structure": {"cell": {"a": 4.583, "c": 14.127}, "sites": [["Sr", "2a", 0, 0, 0], ["La", "2c", 0, 0.5, 0.25], ["Ge", "4e", 0, 0, 0.4128], ["Ge", "4f", 0, 0.5, 0.6653]], "relaxed_in": "r²SCAN", "starting_structure": "a calculated one from the Open Quantum Materials Database"}, "values": {"plasma_frequency_eV": 3.55, "rms_fermi_velocity_1e5_m_per_s": 6.03, "resistivity_times_mean_free_path_1e-16_ohm_m2": 25.1, "lowest_plasma_frequency_eV": 3.02, "highest_plasma_frequency_eV": 3.78, "resistivity_times_mean_free_path_along_best_axis_1e-16_ohm_m2": 23.5, "resistivity_times_mean_free_path_along_worst_axis_1e-16_ohm_m2": 29.3}, "ground_state": {"method": "r²SCAN", "program": "dft", "energy_above_hull_meV_per_atom": 22, "magnetic_order": "none"}, "notes_on_the_results": {"notes": ["The plasma frequency is 3.78 eV in the ab plane and 3.02 along c, with a root mean square of 3.55. On their own k-mesh, these sums have 0.33 states per eV and atom at the Fermi level.", "The resistivity times λ is 23.5 × 10⁻¹⁶ Ω m² in the ab plane and 29.3 along c, with a harmonic mean of 25.1."]}, "run_times": {"this_property": ["r²SCAN single point with band energies, 2 runs (6 atoms, 288 k-points): 14 s (bands at 60 k-points) and 16 s (bands at 153 k-points) on 4 vCPUs (AMD EPYC).", "r²SCAN single point with band energies (6 atoms, 288 k-points, bands at 320 k-points): 10 s on 16 vCPUs (AMD EPYC).", "BoltzTraP2, band interpolation and Boltzmann transport, 2 runs (6 atoms, 3 bands): 5 s (60 irreducible k-points) and 6 s (153 irreducible k-points) on 4 vCPUs (AMD EPYC).", "Together these used 5.4 vCPU-minutes."]}}